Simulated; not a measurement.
{"formula": "NiMnF6", "space_group": "R-3", "property": "core-level shift in X-ray photoemission", "of": {"line": "F 1s", "reference": "LiF, in space group 225"}, "method": {"name": "r²SCAN without a U or spin–orbit coupling, with a core electron taken out of one atom in a supercell of 64 atoms, and the valence electrons relaxed (ΔSCF). Our own script subtracts the reference crystal's result", "program": "VASP 6.6.1, with our DFT code and pydefect 0.10.1 for a charged supercell's images", "known_error": "We have set no line of F against a measurement. Counted from the valence band's top, O's line in four ionic oxides came out 1.1 to 1.4 eV too high in our tests, and any such error in the reference's line makes this shift too low, unless this crystal shares it."}, "notes": ["The spins were started in the crystal's ferromagnetic order, but without its U. The reference, LiF, is calculated with no moments allowed, so any shift includes what the moments themselves do.", "The hole leaves the supercell charged. The screening part includes a correction of +0.71 eV for its periodic images, with the electrons' permittivity of 3.2 to 3.3 that our DFT code gives in PBEsol+U.", "Counted from the valence band's top, as the known error's measurements of such crystals are too, a shift tells as much of that top as of the atom's charge. Counted from the Fermi level, as most spectra are, the line would lie higher by up to that top's real distance from the conduction band. The top is r²SCAN's, whose error differs between kinds of state, so a small shift between two crystals with unlike tops may be the functional's.", "The reference is counted from its valence band's top, so the shift is higher than it would be from its Fermi level, by up to its gap. The reference's hole is corrected for its periodic images, and that is subtracted with it.", "A positive shift is a higher binding energy than the reference's. The initial-state part is from the level's depth in the ground state, and the screening part is positive where the hole is screened less well than in the reference. Satellites, vibrations and surfaces are left out.", "The level's depth is from the crystal's own cell, and the screening part from two runs of the supercell with the same settings, with the hole and without. There the hole's atom is a species of its own, and the others may have softer PAW files.", "The reference was calculated at its measured structure.", "The remaining notes are on the crystal's structure and ground state.", "In our tests on five chlorides and bromides, the gap in r²SCAN with a U was up to 1.5 eV too narrow. We have tested no fluoride, whose gap may be several eV too narrow.", "r²SCAN+U can choose the wrong magnetic order, or give one to a crystal that really has none."], "values": {"binding_energy_shift_eV": 1.18, "initial_state_part_eV": 2.85, "screening_part_eV": -1.67, "counted_from": "the valence band's top", "reference_counted_from": "the valence band's top"}, "structure": {"cell": {"a": 4.906, "c": 13.204}, "sites": [["Ni", "3a", 0, 0, 0], ["Mn", "3b", 0, 0, 0.5], ["F", "18f", 0.0184, 0.3796, 0.2461]], "relaxed_in": "r²SCAN+U (U = 2.4 eV on Ni and 1.7 eV on Mn)", "starting_structure": "a calculated one from the Materials Cloud three-dimensional crystals database, as copied in the data set Massive Atomic Diversity"}, "ground_state": {"method": "r²SCAN+U", "program": "our DFT code", "energy_above_hull_meV_per_atom": 0, "magnetic_order": "ferromagnetic"}, "notes_on_the_results": {"notes": ["Only the shift is given, since we have no measured line of the reference to set a scale."]}, "run_times": {"this_property": ["Our DFT code, PBEsol+U DFPT permittivity and Born charges with their ground state (8 atoms, 6×6×6 k-mesh, spin-polarised): 40 s on 16 vCPUs (AMD EPYC).", "pydefect, image-charge correction, 2 runs: 1 to 2 s each on 4 vCPUs (AMD EPYC).", "Our DFT code, r²SCAN DFPT permittivity and Born charges with their ground state (2 atoms, 8×8×8 k-mesh, 8×8×8 k-mesh for the density and further k-points of its own for the field's response): 19 s on 4 vCPUs (Intel Xeon).", "Its runs, timed or not, include those on its reference."]}}